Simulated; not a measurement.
{"formula": "Y3P2Se", "space_group": "Immm", "property": "electric field gradients and quadrupole couplings", "method": {"name": "r²SCAN", "program": "dft", "known_error": "In our tests on 74 crystals, 83 quadrupole couplings of various elements lay typically 10% from the measured ones, and within 25% four times in five, though small ones can be far off."}, "notes": ["The gradients are for atoms at rest. Vzz is the tensor's principal value of largest size. A site's number counts its element's sites in the structure's order."], "caution": "Some of these results are doubtful; see the notes after them.", "values": {"sites": {"Y1": {"Vzz_1e21_V_per_m2": 4.9, "asymmetry": 0.08}, "Y2": {"Vzz_1e21_V_per_m2": -2.47, "asymmetry": 0.3}, "P": {"Vzz_1e21_V_per_m2": 0.6, "asymmetry": 0.5, "Vzz_axis": "along b (towards a neighbouring Y)"}, "Se": {"Vzz_1e21_V_per_m2": -2.44, "asymmetry": 0.05}}}, "structure": {"cell": {"a": 4.025, "b": 5.699, "c": 12.135}, "sites": [["Y", "2a", 0, 0, 0], ["Y", "4i", 0, 0, 0.3231], ["P", "4j", 0.5, 0, 0.1643], ["Se", "2d", 0.5, 0, 0.5]], "relaxed_in": "r²SCAN", "starting_structure": "a calculated one from the Open Quantum Materials Database"}, "ground_state": {"method": "r²SCAN", "program": "dft", "energy_above_hull_meV_per_atom": 0, "magnetic_order": "none"}, "notes_on_the_results": {"notes": ["By Löwdin's projections, P's p orbital along the axis of Vzz holds 1.37 electrons, and the two across it 1.37 each on average. These counts move charge from anions to cations, so they compare only between sites with like neighbours, and to about 0.03 electron. In our tests an imbalance of under 0.2 electron followed the gradient poorly.", "At Y1, Y2 and Se, a coarser mesh of k-points may change the gradient by up to a quarter, or by 0.04 × 10²¹ V/m² where it is small."]}, "run_times": {"this_property": ["r²SCAN single point with electric field gradients, 2 runs (6 atoms): 8 s (3,000 k-points) and 10 s (1,536 k-points) on 16 vCPUs (AMD EPYC).", "r²SCAN single point (6 atoms, 576 k-points): 15 s on 4 vCPUs (AMD EPYC).", "Together these used 5.8 vCPU-minutes."]}}